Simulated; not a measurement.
{"series": "Cu(cyclo[CCHCHCHCH])* → Cu* + cyclo[CCHCHCHCH]*, on the clean faces of conductors", "what_changes": "the face", "about": "These values are gathered from the members' own records, and the series may have further members that aren't given here. A pair of members is compared in the methods that have both. The methods disagree on it if two put it in opposite orders, each by more than any stated margin, and it's otherwise too close to tell if one is within that margin. Signs are counted likewise. A percentage is null where the mean size is within the margin. Agreement between methods doesn't show that they're right.", "quantities": [{"quantity": "the reaction's energy, in eV", "methods_and_checks": ["Plane-wave PAW DFT. rev-vdW-DF2 made the structures and vibrations, from starts that learned potentials proposed, and r²SCAN+rVV10, optB88-vdW and RPBE are single points on those structures. optB88-vdW is close kin to rev-vdW-DF2, so their agreement shows little, and RPBE has no dispersion, so it binds large fragments too weakly. A star marks what is adsorbed. Each fragment is alone in its cell on a clean face, where a film that grows is crowded and rough. Energies are electronic, with no zero-point energy unless they say so. Against 9 binding energies of H, O and small molecules on Ru, Rh and Ir, derived from measurements, the mean absolute error was 0.33 eV (29% of the mean size) in rev-vdW-DF2, 0.49 (43%) in r²SCAN+rVV10, 0.33 (29%) in optB88-vdW and 0.29 (25%) in RPBE. In rev-vdW-DF2, all of them were too strong. RPBE's error is mostly that of NH₃ and two alkanes, which it binds too weakly or not at all. In rev-vdW-DF2, 7 differences between them of over 0.2 eV (0.61 on average) were 25% off, and 100% had the right sign. So rev-vdW-DF2 missed our pass mark (0.2 eV and 25%, with differences under 50% off and 85% right in sign). Trends between faces are barely tested. No measured case had a halogen, a precursor or a large ligand, or was on Mo or a compound. In all 26 whole reactions that were checked against tabulated enthalpies (of metal halides, carbonyls and RuO₄), all four methods put the way from the gaseous precursor to the film too far uphill, by a mean 1.6 to 1.9 eV a molecule (47% to 57% of the mean size). Their spread doesn't show this error, and how it's shared among the steps is unknown."], "members": [{"member": "Cu(111)", "note": "Cu(cyclo[CCHCHCHCH])* has a ring that lies on the slab, and holds its Cu by only one carbon, so it's well on the way to splitting.", "rev-vdW-DF2": 0.62, "r²SCAN+rVV10": 0.71, "optB88-vdW": 0.59, "RPBE": 0.53}, {"member": "η₂-CuAl(001)", "rev-vdW-DF2": 0.02, "r²SCAN+rVV10": 0.43, "optB88-vdW": -0.12, "RPBE": 0.05}, {"member": "θ-CuAl₂(001)", "note": "Cu* moves distant atoms of the slab by up to 0.63 Å, so its energy may include a change of the face itself.", "rev-vdW-DF2": -0.02, "r²SCAN+rVV10": -0.08, "optB88-vdW": -0.09, "RPBE": -0.07}, {"member": "θ-CuAl₂(101)", "rev-vdW-DF2": -0.14, "r²SCAN+rVV10": -0.09, "optB88-vdW": -0.19, "RPBE": -0.09}]}, {"quantity": "the barrier, as the rise from the reactants to the highest of them, the top and the products, in eV"}]}